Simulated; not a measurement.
{"formula": "Ag3AuF12", "space_group": "P-1", "property": "electronic permittivity and Born charges", "method": {"name": "HSE06 perturbation theory, with the ions held, on the structure from r²SCAN, in its magnetic order", "program": "dft", "known_error": "In our tests of HSE06 on 15 magnetic insulators, beside four in which it gave no value or didn't finish, the electronic permittivity was typically 6% from the measured one, and no crystal's mean error was much over 10%, except in two compounds of Eu, whose values were 20 and 51% too high, but no tested crystal had a moment on a 4d or 5d metal."}, "notes": ["HSE06, or a U, can also open a gap in a crystal that is really a metal, and an insulator's response then doesn't apply to it.", "The indices and the reflectance, at normal incidence, hold well below the gap and above the vibrations, and the polarisability is by Clausius and Mossotti's relation. A single permittivity is a mean over directions, and the single index and the reflectance follow from the mean electronic permittivity. The principal indices are listed lowest first, and the birefringence is their spread.", "Tensors have x along a and y in the plane of a and b, and a Born tensor is that of the atom at its site's listed position, with a row for each direction of the field. An element's sites are numbered in the structure's order.", "The structure's stability wasn't tested in HSE06.", "The remaining notes are on the crystal's structure and ground state.", "Without a U, r²SCAN can turn an insulating oxide or halide with moments into a metal.", "r²SCAN can give a metal moments that are too large, or that the real one lacks, and can choose the wrong order."], "caution": "Some of these results are doubtful; see the notes after them.", "structure": {"cell": {"a": 5.248, "b": 5.722, "c": 7.834, "alpha": 79.6, "beta": 85.96, "gamma": 87.26}, "sites": [["Ag", "1a", 0, 0, 0], ["Ag", "1b", 0, 0, 0.5], ["Ag", "1e", 0.5, 0.5, 0], ["Au", "1h", 0.5, 0.5, 0.5], ["F", "2i", 0.1063, 0.0031, 0.746], ["F", "2i", 0.1812, 0.6596, 0.0733], ["F", "2i", 0.2272, 0.3475, 0.4152], ["F", "2i", 0.3428, 0.1962, 0.0611], ["F", "2i", 0.2936, 0.5211, 0.7079], ["F", "2i", 0.3629, 0.8093, 0.4026]], "relaxed_in": "r²SCAN", "starting_structure": "a guess, made by putting other elements into another crystal's structure, and relaxing or resizing it with learned potentials"}, "values": {"electronic_permittivity": 4.35, "refractive_index": 2.09, "principal_refractive_indices": [1.904, 1.973, 2.351], "birefringence": 0.447, "reflectance_below_the_gap": 0.124, "electronic_polarisability_Å3_per_formula_unit": 29.0, "electronic_permittivity_tensor": [[3.69, 0.17, 0.2], [0.17, 4.06, 0.54], [0.2, 0.54, 5.29]], "born_charges_e": [{"site": "Ag1", "mean": 2.91, "tensor": [[2.21, -0.34, 0.22], [-0.4, 2.82, 0.13], [-0.01, 0.34, 3.68]]}, {"site": "Ag2", "mean": 2.83, "tensor": [[2.36, 0.07, 0.14], [0.12, 2.41, 0.54], [1.53, 0.68, 3.7]]}, {"site": "Ag3", "mean": 2.55, "tensor": [[2.6, 0.39, -0.91], [-0.79, 3.01, 0.18], [-0.13, -0.05, 2.03]]}, {"site": "Au", "mean": 2.96, "tensor": [[3.07, -0.27, 0.39], [0.32, 3.21, 0.03], [-0.15, 0.15, 2.59]]}, {"site": "F1", "mean": -1.44, "tensor": [[-0.64, -0.05, -0.17], [-0.17, -0.62, -0.44], [-0.74, -0.54, -3.05]]}, {"site": "F2", "mean": -1.05, "tensor": [[-1.41, 0.81, 0.16], [1.05, -1.16, -0.28], [0.1, -0.06, -0.6]]}, {"site": "F3", "mean": -0.75, "tensor": [[-1.18, -0.62, -0.3], [-0.75, -0.78, -0.26], [-0.2, -0.14, -0.3]]}, {"site": "F4", "mean": -0.94, "tensor": [[-0.72, -0.85, 0.19], [-0.43, -1.48, 0.38], [0.02, 0.17, -0.63]]}, {"site": "F5", "mean": -0.67, "tensor": [[-0.54, 0.14, 0.36], [0.11, -0.31, -0.2], [0.3, -0.2, -1.17]]}, {"site": "F6", "mean": -0.76, "tensor": [[-0.63, 0.65, -0.14], [0.56, -1.38, 0.36], [-0.1, 0.22, -0.26]]}]}, "ground_state": {"method": "r²SCAN", "program": "dft", "energy_above_hull_meV_per_atom": 0, "magnetic_order": "ferrimagnetic", "kind_of_order_is_decided_in_this_method": false}, "notes_on_the_results": {"notes": ["The crystal has no gap in r²SCAN, and a separate run found one of 0.97 eV in HSE06. That gap is without spin–orbit coupling, which could narrow or close it.", "Where the gap without exact exchange is narrow or closed, as it is here, HSE06's electronic permittivity can be far off."]}, "run_times": {"this_property": ["HSE06 single point (16 atoms, 36 k-points, spin-polarised): 61 s on 16 vCPUs (Intel Xeon).", "HSE06 DFPT permittivity and Born charges with their ground state (16 atoms, 36 k-points, further k-points of its own for the field's response, spin-polarised): 49 min on 32 vCPUs (Intel Xeon).", "Together these used 27 vCPU-hours."]}}